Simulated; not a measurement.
{"formula": "Hg2SnSe4", "space_group": "I-4", "property": "electric field gradients and quadrupole couplings", "method": {"name": "r²SCAN+rVV10", "program": "dft", "known_error": "These runs use's own PAW data, which differ from the ground state's."}, "notes": ["The gradients are for atoms at rest. Vzz is the tensor's principal value of largest size. A coupling is the size of eQVzz/h, for the isotope's tabulated quadrupole moment Q (Stone, IAEA, INDC(NDS)-0833, 2021). A site's number counts its element's sites in the structure's order.", "Spin–orbit coupling is left out, which can move the gradients at and beside Hg and Sn. In our tests it moved some heavy elements' by next to nothing, and Bi's in Bi₂Se₃ by over half.", "The remaining notes are on the crystal's structure and ground state.", "Without spin–orbit coupling, a narrow gap in r²SCAN+rVV10 of a compound of Sb, Te, Hg or Tl can be too wide as well as too narrow.", "With spin–orbit coupling a gap in r²SCAN+rVV10 is usually too narrow, so it needn't be nearer the real one than the gap without."], "structure": {"cell": {"a": 5.821, "c": 11.62}, "sites": [["Hg", "2a", 0, 0, 0], ["Hg", "2c", 0, 0.5, 0.25], ["Sn", "2b", 0, 0, 0.5], ["Se", "8g", 0.2069, 0.2734, 0.637]], "relaxed_in": "r²SCAN+rVV10", "starting_structure": "a measured one from the Crystallography Open Database"}, "values": {"sites": {"Hg1": {"Vzz_1e21_V_per_m2": 2.71, "asymmetry": 0.0, "Vzz_axis": "along c", "isotope": "201Hg", "quadrupole_coupling_size_MHz": 25.4, "highest_NQR_line_MHz": 12.7}, "Hg2": {"Vzz_1e21_V_per_m2": 5.25, "asymmetry": 0.0, "Vzz_axis": "along c", "isotope": "201Hg", "quadrupole_coupling_size_MHz": 49.1, "highest_NQR_line_MHz": 24.5}, "Sn": {"Vzz_1e21_V_per_m2": -1.62, "asymmetry": 0.0}, "Se": {"Vzz_1e21_V_per_m2": 19.5, "asymmetry": 0.67}}}, "ground_state": {"method": "r²SCAN+rVV10", "program": "dft", "energy_above_hull_meV_per_atom": 12, "magnetic_order": "none"}, "notes_on_the_results": {"notes": ["We haven't compared a gradient at Hg1 and Hg2 with measurement, so the known error doesn't cover it."]}, "run_times": {"this_property": ["r²SCAN+rVV10 single point with electric field gradients (7 atoms, 200 k-points): 16 s on 4 vCPUs (Intel Xeon)."]}}